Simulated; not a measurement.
{"formula": "CaMnInBr5", "space_group": "C2/c", "property": "electric field gradients and quadrupole couplings", "method": {"name": "r²SCAN+U+rVV10 (U = 1.7 eV on Mn)", "program": "dft", "known_error": "In our tests on 74 crystals, none a known magnet or with a U, 83 quadrupole couplings lay typically 10% from the measured ones, but small ones can be far off, and in four salts with nearly degenerate d orbitals Fe's Mössbauer splittings were mostly 1.6 to 3 times too large."}, "notes": ["The gradients are for atoms at rest. Vzz is the tensor's principal value of largest size. A coupling is the size of eQVzz/h, for the isotope's tabulated quadrupole moment Q (Stone, IAEA, INDC(NDS)-0833, 2021). A site's number counts its element's sites in the structure's order.", "Spin–orbit coupling is left out, which can move the gradients at and beside In. In our tests it moved some heavy elements' by next to nothing, and Bi's in Bi₂Se₃ by over half.", "The gradients are those of the magnetic state, whose order, uneven filling of the orbitals or slight distortion can give a site a gradient or an asymmetry that the structure's symmetry forbids. Where it makes a site's atoms differ, the largest is given. An NQR line leaves out the hyperfine field of that order, which would split it.", "The remaining notes are on the crystal's structure and ground state.", "In our tests on five chlorides and bromides, the gap in r²SCAN with a U was up to 1.5 eV too narrow.", "r²SCAN+U+rVV10 can choose the wrong magnetic order, or give one to a crystal that really has none."], "caution": "The crystal's structure or ground state is in some doubt; see the notes after the results.", "values": {"sites": {"Ca": {"Vzz_1e21_V_per_m2": -1.94, "asymmetry": 0.04, "isotope": "43Ca", "quadrupole_coupling_size_MHz": 1.91, "highest_NQR_line_MHz": 0.41}, "Mn": {"Vzz_1e21_V_per_m2": -1.78, "asymmetry": 0.39, "isotope": "55Mn", "quadrupole_coupling_size_MHz": 14.2, "highest_NQR_line_MHz": 4.14}, "In": {"Vzz_1e21_V_per_m2": 6.46, "asymmetry": 0.23, "isotope": "115In", "quadrupole_coupling_size_MHz": 121, "highest_NQR_line_MHz": 20.0}, "Br1": {"Vzz_1e21_V_per_m2": -9.68, "asymmetry": 0.13, "Vzz_axis": "at 84° to its shortest bond (to Ca)", "isotope": "79Br", "quadrupole_coupling_size_MHz": 72.3, "highest_NQR_line_MHz": 36.2}, "Br2": {"Vzz_1e21_V_per_m2": 13.1, "asymmetry": 0.43, "Vzz_axis": "towards a neighbouring Mn", "isotope": "79Br", "quadrupole_coupling_size_MHz": 97.5, "highest_NQR_line_MHz": 50.2}, "Br3": {"Vzz_1e21_V_per_m2": 13.9, "asymmetry": 0.14, "Vzz_axis": "towards a neighbouring Mn", "isotope": "79Br", "quadrupole_coupling_size_MHz": 104, "highest_NQR_line_MHz": 51.9}}}, "structure": {"cell": {"a": 9.245, "b": 12.42, "c": 10.101, "beta": 112.07}, "sites": [["Ca", "4a", 0, 0, 0], ["Mn", "4e", 0, 0.321, 0.25], ["In", "4e", 0, 0.6548, 0.25], ["Br", "4e", 0, 0.9044, 0.25], ["Br", "8f", 0.1306, 0.2076, 0.1211], ["Br", "8f", 0.1822, 0.4313, 0.4545]], "relaxed_in": "r²SCAN+U+rVV10 (U = 1.7 eV on Mn)", "starting_structure": "a calculated one from the Alexandria database"}, "ground_state": {"method": "r²SCAN+U+rVV10", "program": "dft", "energy_above_hull_meV_per_atom": 63, "magnetic_order": "antiferromagnetic", "kind_of_order_is_decided_in_this_method": false}, "notes_on_the_results": {"notes": ["By Löwdin's projections, Br1's p orbital along the axis of Vzz holds 1.90 electrons, and the two across it 1.79 each on average; Br2's p orbital along the axis of Vzz holds 1.78 electrons, and the two across it 1.87 each on average; Br3's p orbital along the axis of Vzz holds 1.79 electrons, and the two across it 1.88 each on average. These counts move charge from anions to cations, so they compare only between sites with like neighbours, and to about 0.03 electron. In our tests an imbalance of under 0.2 electron followed the gradient poorly.", "The remaining notes are on the crystal's structure and ground state.", "The magnetic order is undecided, since the lowest states are too close to rank with confidence.", "The gap depends on the order: in r²SCAN+U+rVV10 and on the same k-points, another state, with a net moment of 5.0 μB per formula unit, has a gap that is 0.06 eV narrower."]}, "run_times": {"this_property": ["r²SCAN+U+rVV10 single point with electric field gradients (16 atoms, 84 k-points, spin-polarised): 1.8 min on 16 vCPUs (Intel Xeon).", "r²SCAN+U+rVV10 single point (16 atoms, 84 k-points, spin-polarised): 2.1 min on 16 vCPUs (Intel Xeon).", "Together these used 62 vCPU-minutes."]}}